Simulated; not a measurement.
{"material": "amorphous Sb₆Te₆₉S₂₅", "family": "selector and phase-change alloys", "design": {"base": "Te", "second": "Sb", "second_percent": 6, "third": "S", "third_percent": 25, "fourth": null, "fourth_percent": 0}, "nominal_atomic_percent": {"S": 25.0, "Sb": 6.0, "Te": 69.0}, "method": "One cell of this glass. A learned potential (a NEP) made a melt of about 100 atoms at 1400 K. The DFT code then cooled it on r²SCAN+rVV10's own forces, from 1200 to 300 K at 14 K/ps under 0.3 GPa, at Γ, with large-core PAW datasets, a cutoff of 300 eV, a smearing of 0.15 eV, steps of 7 fs and a loose convergence of the electrons. It then relaxed the atoms and the volume at 0 K, with its usual datasets. One cell's values scatter about the glass's. The load was chosen to bring six trial glasses near their measured densities when a learned potential cooled them. So fast a quench leaves more disorder than a real glass has, and the composition may really crystallise or unmix. The DFT code calculated the cells in r²SCAN+rVV10 at Γ, without spin. A cell counts as relaxed if no force is over 0.15 eV/Å. A learned potential proposes how the ions follow a strain or a field, and directions in which it slides are pinned. That can leave one cell's modulus a fifth too high. The moduli are Voigt's averages, an upper bound. Neighbours are counted within 0.4 Å of the sum of their covalent radii but not across four-membered rings, and their means are over the atoms. The mean bond length averages each kind of bond's median. The formation energy is from the elements' crystals, in the same build and at the same cutoff but on their own k-meshes, with no correction. The electrons' responses are plain r²SCAN's. ε∞ and the Born charges are by perturbation theory, on a shifted 2×2×2 mesh. The spectrum is the DFT code's, of independent electrons on a 2×2×2 mesh, with the empty bands raised by HSE06's shift. Tauc's line is fitted where α is 100,000 to 400,000 per cm. The index is at 1550 nm, from that spectrum alone. The index leaves out the defects' absorption, below the Tauc gap or under 0.25 eV in r²SCAN. From that cut up to the foot of the range of Tauc's fit, or to 0.2 eV above the cut if that is higher, ε₂ is capped by a curve of Tauc's form, (1 − cut/E)², which is scaled to meet the spectrum there, so that ε₂ falls to zero with no step. That shape is a choice. The cut, and the share of ε₂ that the cap keeps, are the whole glass's. A nearly gapless cell's index can be a fifth from the others'. The gap between a cell's HSE06 levels is left out where its gap at Γ in r²SCAN+rVV10 is under 0.25 eV, as such a cell may have a lower state with spin.", "check_against_measurements": "None of these values has been checked against measurements.", "atoms_in_the_cell": {"S": 25, "Sb": 6, "Te": 69}, "density_g_per_cm3": 4.93, "youngs_modulus_gpa": null, "mean_coordination": 2.16, "mean_bond_length_angstrom": 2.63, "formation_energy_ev_per_atom": 0.076, "refractive_index": 3.665, "tauc_gap_ev": 0.89, "bulk_modulus_gpa": null, "shear_modulus_gpa": null, "hse06_gap_between_levels_at_gamma_ev": null, "failures": ["It gave no response to a field. Its gap in r²SCAN is under 0.25 eV, at Γ or on a 2×2×2 mesh, which is too narrow for a response to a field."], "structure_relaxed_by_dft": {"cubic_cell_side_angstrom": 15.156, "positions_angstrom": {"S": [[11.253, 13.486, 13.975], [10.841, 7.138, 4.021], [3.419, 11.094, 0.335], [7.884, 4.472, 1.613], [0.109, 7.12, 9.633], [8.433, 1.811, 4.134], [10.668, 3.595, 14.497], [3.467, 12.806, 14.37], [11.187, 3.245, 2.483], [10.766, 4.0, 5.945], [14.78, 7.9, 3.36], [13.068, 6.727, 6.6], [13.086, 12.714, 14.403], [1.712, 3.896, 12.449], [8.644, 13.114, 11.732], [4.445, 14.466, 2.599], [4.575, 7.745, 0.311], [10.319, 14.497, 2.703], [12.663, 10.183, 4.798], [9.805, 14.424, 6.378], [15.033, 10.811, 1.299], [6.063, 9.154, 15.147], [14.372, 3.167, 5.98], [1.377, 6.372, 6.351], [7.712, 8.207, 14.364]], "Sb": [[10.857, 1.904, 4.541], [8.45, 14.425, 4.254], [2.212, 14.573, 1.325], [12.473, 5.294, 4.72], [14.773, 5.31, 7.706], [9.261, 2.505, 1.164]], "Te": [[13.782, 1.262, 0.31], [3.757, 8.092, 4.309], [0.647, 9.174, 6.214], [3.185, 4.074, 5.463], [2.22, 2.968, 7.826], [13.413, 5.528, 12.834], [12.938, 2.163, 7.667], [0.372, 8.291, 0.896], [0.889, 5.867, 3.623], [5.648, 11.056, 8.957], [6.592, 13.058, 12.901], [14.157, 1.97, 2.953], [13.915, 13.744, 1.325], [9.116, 4.769, 13.095], [2.895, 9.466, 11.987], [11.644, 12.346, 3.569], [0.898, 7.859, 13.026], [0.199, 14.865, 12.502], [5.319, 2.41, 5.042], [9.059, 7.267, 5.59], [12.042, 11.893, 10.465], [1.966, 11.369, 2.307], [8.383, 0.726, 10.09], [6.499, 9.987, 11.346], [9.328, 10.752, 11.097], [6.225, 6.083, 9.602], [4.591, 13.51, 9.933], [8.133, 8.15, 9.352], [7.458, 12.558, 0.365], [5.123, 4.498, 13.915], [1.121, 5.351, 0.754], [14.72, 3.515, 11.438], [10.518, 4.286, 10.764], [5.014, 6.597, 2.41], [8.704, 3.242, 8.972], [11.437, 0.53, 12.868], [6.188, 2.36, 12.57], [11.015, 9.92, 0.752], [4.311, 3.246, 9.626], [3.167, 5.31, 11.089], [5.713, 3.342, 1.239], [3.198, 12.346, 5.688], [10.004, 6.456, 8.071], [12.387, 11.261, 6.87], [14.464, 15.109, 8.291], [1.296, 0.621, 10.119], [1.431, 10.926, 9.886], [8.304, 13.043, 7.69], [5.356, 0.098, 7.956], [7.111, 4.63, 5.457], [13.787, 9.646, 12.226], [3.095, 15.001, 6.294], [9.169, 10.591, 6.667], [6.355, 14.935, 1.204], [12.723, 9.526, 9.244], [1.494, 12.462, 12.784], [9.283, 7.807, 1.055], [5.538, 6.325, 6.923], [5.434, 11.894, 4.019], [2.891, 1.84, 0.031], [11.098, 0.108, 10.164], [11.696, 8.53, 13.533], [1.705, 1.423, 3.325], [3.893, 0.739, 12.788], [5.9, 9.525, 5.371], [0.176, 11.821, 7.104], [9.15, 11.113, 3.948], [13.666, 4.554, 0.265], [1.829, 8.417, 8.677]]}}, "notes_on_the_results": {"why_null": "Values of hse06_gap_between_levels_at_gamma_ev that aren't known to be sound are left out. Values of youngs_modulus_gpa, bulk_modulus_gpa and shear_modulus_gpa that aren't known to be sound are left out."}, "run_times": ["melt and quench on a learned NEP in LAMMPS, and an anneal on PET-MAD-S 1.6, of which only 4 hot melts are used here, 6 runs (100 atoms): 901 to 1,038 s each on 4 vCPUs (AMD EPYC).", "r²SCAN+rVV10 dynamics in the DFT code, for one of a quench's four stages, 16 runs (100 atoms): 265 to 401 s each on one H100.", "r²SCAN+rVV10 relaxation, 4 runs (100 atoms): 87 to 172 s each on 8 vCPUs (AMD EPYC).", "r²SCAN optical spectrum and HSE06 levels in the DFT code, 4 runs (100 atoms): 179 to 397 s each on 16 vCPUs (AMD EPYC, Intel Xeon).", "r²SCAN+rVV10 elastic constants in the DFT code, with the ions' moves proposed by the learned potential PET-MAD-S 1.6, 4 runs (100 atoms): 191 to 393 s each on 16 vCPUs (AMD EPYC, Intel Xeon).", "r²SCAN response to a field in the DFT code (100 atoms): 25 s on one H100.", "r²SCAN+rVV10 force constants in the DFT code, along moves proposed by the learned potential PET-MAD-S 1.6 (100 atoms): 143 s on 16 vCPUs (AMD EPYC)."]}